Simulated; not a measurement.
{"formula": "Sr4TiRuO8", "space_group": "Cmmm", "property": "orbital make-up of the electronic states", "method": {"name": "r²SCAN, with Löwdin's projections of the states", "program": "our DFT code", "known_error": "In our tests on 61 crystals, our DFT code and VASP agreed within 0.05 eV on a centre and 1 point on a share nine times in ten, but another choice of orbitals often changes a share by 10 to 60% of itself, and typically moves a centre by 0.1 eV, or by 0.3 for an early metal's d and 0.7 for a metal's p."}, "notes": ["Our DFT code projects the states on free atoms' orbitals, made orthogonal by Löwdin's method, and our own script averages over energy, so counts and shares are approximate.", "A shell's centre is the mean energy of the middle 80% of its filled states, over all its element's atoms, and its marks are the means around their 10% and 90% points. Its count includes its share of the bonds, so a formally empty shell has one too.", "What a shell has below the lowest energy that is counted, as in the 2s bands of N, O and F, is left out, so its count can be short.", "Energies are from the valence-band top, and states are counted down to −12 eV. A shell may have gaps between its marks, so its centre is a mean and needn't be a level. Weight in a distant band can pull a mark far out, and the centre too.", "The shares of the highest filled and the lowest empty state are means over any states that are degenerate with them. Those within 0.3 eV can differ, since a flatter band nearby can outweigh that state.", "The rest of the states lies in shells that aren't named, such as most elements' outer s, or in no orbital, as between the atoms. Most metals' empty p shells aren't projected on, so their neighbours' counts and shares take in part of that weight.", "The empty d shell of Sr is projected on for the shares, and not for the counts.", "The d shell of Sr is wide enough to take in part of the neighbours' states, so its weight in the filled states can be too high.", "The remaining notes are on the crystal's structure and ground state.", "r²SCAN can choose the wrong magnetic order, or give one to a crystal that really has none."], "caution": "The crystal's structure or ground state is in some doubt; see the notes after the results.", "values": {"filled_shells": {"Ti 3d": {"electrons_per_atom": 2.0, "centre_eV": -5.05, "lower_mark_eV": -6.9, "upper_mark_eV": -3.2}, "Ru 4d": {"electrons_per_atom": 5.9, "centre_eV": -4.52, "lower_mark_eV": -7.0, "upper_mark_eV": -0.9}, "O 2p": {"electrons_per_atom": 5.1, "centre_eV": -4.08, "lower_mark_eV": -6.4, "upper_mark_eV": -2.4}}, "shares_within_0.3_eV_of_the_valence_band_top_percent": {"Ru 4d": 61, "O 2p": 35, "Sr 4d": 2, "Ti 3d": 1, "the rest": 1}, "shares_within_0.3_eV_of_the_conduction_band_bottom_percent": {"Ru 4d": 63, "O 2p": 26, "Sr 4d": 5, "Ti 3d": 4, "the rest": 2}, "shares_of_the_highest_filled_state_percent": {"Ru 4d": 61, "O 2p": 37, "Sr 4d": 2, "the rest": 1}, "shares_of_the_lowest_empty_state_percent": {"Ru 4d": 64, "O 2p": 25, "Ti 3d": 5, "Sr 4d": 4, "the rest": 1}}, "structure": {"cell": {"a": 5.558, "b": 12.453, "c": 5.553}, "sites": [["Sr", "4i", 0, 0.3568, 0], ["Sr", "4j", 0, 0.1423, 0.5], ["Ti", "2a", 0, 0, 0], ["Ru", "2c", 0.5, 0, 0.5], ["O", "4i", 0, 0.1596, 0], ["O", "4j", 0, 0.3414, 0.5], ["O", "8o", 0.2461, 0, 0.2472]], "relaxed_in": "r²SCAN", "starting_structure": "a calculated one, made by putting other elements into a structure from the Materials Project or the Crystallography Open Database and relaxing it with the learned potential PET-OMat"}, "ground_state": {"method": "r²SCAN", "program": "our DFT code", "energy_above_hull_meV_per_atom": 0, "magnetic_order": "antiferromagnetic"}, "notes_on_the_results": {"notes": ["The remaining notes are on the crystal's structure and ground state.", "Without a U, the gap in r²SCAN of a compound with moments on an open d shell can be several times too narrow.", "The ground state leaves out spin–orbit coupling, which is strong on Ru, and can change or remove the moments, and with them the order and any gap."]}, "run_times": {"this_property": ["Our DFT code, r²SCAN single point with density of states, 2 runs (28 atoms, 108 k-points, 500-point k-mesh for the density of states, spin-polarised): 2.0 to 2.3 min each on 16 vCPUs (AMD EPYC).", "Of these, the runs added for the analysis of the shells (methods run: r²SCAN) used 33 vCPU-minutes.", "Of these, the runs added for the analysis of the band edges (methods run: r²SCAN) used 37 vCPU-minutes.", "A calculation may also rest on runs that weren't added for it."]}}